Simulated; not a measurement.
{"formula": "Zn7Ga3", "space_group": "P-1", "property": "electric field gradients and quadrupole couplings", "method": {"name": "r²SCAN", "program": "dft", "known_error": "In our tests on 74 crystals, 83 quadrupole couplings of various elements lay typically 10% from the measured ones, and within 25% four times in five, though small ones can be far off."}, "notes": ["The gradients are for atoms at rest. Vzz is the tensor's principal value of largest size. A coupling is the size of eQVzz/h, for the isotope's tabulated quadrupole moment Q (Stone, IAEA, INDC(NDS)-0833, 2021). A site's number counts its element's sites in the structure's order."], "caution": "Some of these results are doubtful; see the notes after them.", "structure": {"cell": {"a": 4.096, "b": 5.477, "c": 7.263, "alpha": 101.6, "beta": 91.62, "gamma": 98.34}, "sites": [["Zn", "1a", 0, 0, 0], ["Zn", "2i", 0.2398, 0.6003, 0.4167], ["Zn", "2i", 0.3835, 0.6965, 0.7872], ["Zn", "2i", 0.4447, 0.208, 0.8224], ["Ga", "1c", 0, 0.5, 0], ["Ga", "2i", 0.1348, 0.0906, 0.3696]], "relaxed_in": "r²SCAN", "starting_structure": "a calculated one from the Alexandria database"}, "values": {"sites": {"Zn1": {"Vzz_1e21_V_per_m2": -4.49, "asymmetry": 0.62, "isotope": "67Zn", "quadrupole_coupling_size_MHz": 13.2, "highest_NQR_line_MHz": 3.73}, "Zn2": {"Vzz_1e21_V_per_m2": -4.93, "asymmetry": 0.62, "isotope": "67Zn", "quadrupole_coupling_size_MHz": 14.5, "highest_NQR_line_MHz": 4.1}, "Zn3": {"Vzz_1e21_V_per_m2": -3.75, "asymmetry": 0.64, "isotope": "67Zn", "quadrupole_coupling_size_MHz": 11.1, "highest_NQR_line_MHz": 3.11}, "Zn4": {"Vzz_1e21_V_per_m2": -5.33, "asymmetry": 0.55, "isotope": "67Zn", "quadrupole_coupling_size_MHz": 15.7, "highest_NQR_line_MHz": 4.48}, "Ga1": {"Vzz_1e21_V_per_m2": -8.64, "asymmetry": 0.63, "Vzz_axis": "towards a neighbouring Zn", "isotope": "69Ga", "quadrupole_coupling_size_MHz": 35.7, "highest_NQR_line_MHz": 19.0}, "Ga2": {"Vzz_1e21_V_per_m2": -6.37, "asymmetry": 0.57, "Vzz_axis": "at 13° to its shortest bond (to Ga)", "isotope": "69Ga", "quadrupole_coupling_size_MHz": 26.3, "highest_NQR_line_MHz": 13.9}}}, "ground_state": {"method": "r²SCAN", "program": "dft", "energy_above_hull_meV_per_atom": 58, "magnetic_order": "none"}, "notes_on_the_results": {"notes": ["By Löwdin's projections, Ga1's p orbital along the axis of Vzz holds 1.20 electrons, and the two across it 1.00 each on average; Ga2's p orbital along the axis of Vzz holds 1.02 electrons, and the two across it 0.99 each on average. These counts move charge from anions to cations, so they compare only between sites with like neighbours, and to about 0.03 electron. In our tests an imbalance of under 0.2 electron followed the gradient poorly.", "At Zn1, Zn2, Zn3 and Zn4, a coarser mesh of k-points may change the gradient by up to a quarter, or by 0.04 × 10²¹ V/m² where it is small.", "The remaining notes are on the crystal's structure and ground state.", "Started from a learned potential's guess instead, DFT relaxes the crystal into another form, with space group P-1 and 16.83 Å³ per atom, which is 16 meV per atom lower, and which the energy above the hull doesn't count."]}, "run_times": {"this_property": ["r²SCAN single point with electric field gradients, 2 runs (10 atoms): 46 s (1,248 k-points) and 58 s (2,600 k-points) on 16 vCPUs.", "r²SCAN single point (10 atoms, 576 k-points): 24 s on 16 vCPUs (AMD EPYC).", "Together these used 34 vCPU-minutes."]}}